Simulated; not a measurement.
{"formula": "Sr3Cu2Sc2O5S2", "space_group": "I4/mmm", "property": "relaxed structure and ground state", "method": {"name": "optB88-vdW", "program": "VASP 6.6.1", "in_general": "The crystal is relaxed with density functional theory in VASP, a plane-wave PAW code, using optB88-vdW, a nonlocal van der Waals functional, with spin. DFT starts from a learned potential's guess (PET-MAD or PET-OMat) where that lies near the starting structure, and from the starting structure too where the guess goes far. A few collinear magnetic orders are tried wherever a moment survives, and the relaxation keeps the starting symmetry unless such an order lowers it. All this is at 0 K, for perfectly ordered crystals, without zero-point energy, spin–orbit coupling or a Hubbard U. VASP gives the energies, forces and stresses, and our own optimiser moves the atoms and the cell, with the stress corrected for the finite cutoff."}, "structure": {"cell": {"a": 4.083, "c": 25.915}, "sites": [["Sr", "2a", 0, 0, 0], ["Sr", "4e", 0, 0, 0.1446], ["Cu", "4d", 0, 0.5, 0.25], ["Sc", "4e", 0, 0, 0.4235], ["O", "2b", 0, 0, 0.5], ["O", "8g", 0, 0.5, 0.0864], ["S", "4e", 0, 0, 0.3022]], "relaxed_in": "optB88-vdW", "starting_structure": "a measured one from the Crystallography Open Database", "before_relaxation": {"space_group": "I4/mmm", "cell": {"a": 4.076, "c": 25.985}, "sites": [["Sr", "2a", 0, 0, 0], ["Sr", "4e", 0, 0, 0.1431], ["Cu", "4d", 0, 0.5, 0.25], ["Sc", "4e", 0, 0, 0.427], ["O", "2b", 0, 0, 0.5], ["O", "8g", 0, 0.5, 0.087], ["S", "4e", 0, 0, 0.305]]}}, "values": {"volume_Å3_per_atom": 15.43, "density_g_per_cm3": 4.8, "formation_energy_eV_per_atom": -2.663, "band_gap_eV": 1.81, "least_direct_gap_eV": 1.81, "magnetic_order": "none"}, "measured": ["Measured at an unlisted temperature: a = 4.076 Å and c = 25.985 Å (Otzschi et al., Journal of Low Temperature Physics 117, 729, 1999; COD 1521707). The relaxed volume is 0.1% larger. In the measured cell, the relaxed fractional coordinates put every atom within 0.10 Å of its measured place."], "notes_on_the_results": {"notes": ["Relaxed Sr₃Cu₂Sc₂O₅S₂: space group I4/mmm, 14 atoms in the primitive cell, 15.43 Å³ per atom, 4.80 g/cm³", "Neighbours: Sr1 has 12 O (4 at 2.89 and 8 at 3.03 Å) [SrO₁₂ cuboctahedron]. Sr2 has 4 O at 2.54 Å and 4 S at 3.20 Å. Cu has 4 S at 2.45 Å and 4 Cu at 2.89 Å [CuS₄ tetrahedron]. Sc has 5 O (1 at 1.98 and 4 at 2.06 Å) and 1 S at 3.14 Å. O1 has 2 Sc at 1.98 Å (180° apart) and 4 Sr at 2.89 Å. O2 has 2 Sc at 2.06 Å (166° apart) and 4 Sr (2 at 2.54 and 2 at 3.03 Å). S has 4 Cu at 2.45 Å, 1 Sc at 3.14 Å and 4 Sr at 3.20 Å. The shortest Sr–Sc distance is 3.38 Å, Sr–Cu 3.41 Å, Sr–Sr 3.75 Å and Sc–Sc 3.96 Å.", "Formation energy: −2.663 eV per atom, from fcc Sr (space group Fm-3m), fcc Cu (space group Fm-3m), hcp Sc (space group P6_3/mmc), O₂ molecules and orthorhombic S₈ (space group Fddd).", "Magnetism: no moments survive from a start with parallel spins.", "Band gap (optB88-vdW): 1.81 eV, direct, at Γ."]}, "run_times": {"this_calculation": ["VASP, optB88-vdW single point, 2 runs (14 atoms): 58 s (25 k-points, spin-polarised, light settings) and 2.1 min (100 k-points) on 16 vCPUs (Intel Xeon).", "The learned potential PET-OMat, finite-difference Hessian to precondition DFT's relaxation (14 atoms): 9 s on 4 vCPUs (Intel Xeon).", "VASP, optB88-vdW relaxation (14 atoms, 25 k-points, 3 steps): 1.9 min on 16 vCPUs (AMD EPYC).", "VASP, optB88-vdW single point with band energies (14 atoms, 49 k-points, bands at 47 k-points): 2.4 min on 16 vCPUs (Intel Xeon).", "Together these used 2.0 vCPU-hours."]}}